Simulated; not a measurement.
{"formula": "Sc2TaPt9", "space_group": "P4/mmm", "property": "plasma frequency and Fermi velocity", "method": {"name": "r²SCAN", "program": "The DFT code and BoltzTraP2 26.3.1", "known_error": "In our tests on 28 metals, its plasma frequencies missed the measured ones by 13% in the median and were mostly too high, most of all in the magnets Fe and FeSn, at 1.7 and 2.6 times the measured."}, "notes": ["BoltzTraP2 interpolated the bands from 702 irreducible k-points. The sums over the Fermi surface are at 300 K, without spin–orbit coupling. The plasma frequency is Drude's, unscreened. All electrons are taken to have one mean free path λ, which isn't calculated. Correlations that make electrons heavier are left out."], "values": {"plasma_frequency_eV": 2.89, "rms_fermi_velocity_1e5_m_per_s": 4.01, "resistivity_times_mean_free_path_1e-16_ohm_m2": 26.4, "lowest_plasma_frequency_eV": 2.6, "highest_plasma_frequency_eV": 3.02, "resistivity_times_mean_free_path_along_best_axis_1e-16_ohm_m2": 25.0, "resistivity_times_mean_free_path_along_worst_axis_1e-16_ohm_m2": 29.9}, "structure": {"cell": {"a": 3.978, "c": 11.92}, "sites": [["Sc", "2g", 0, 0, 0.3372], ["Ta", "1a", 0, 0, 0], ["Pt", "1c", 0.5, 0.5, 0], ["Pt", "2e", 0, 0.5, 0.5], ["Pt", "2h", 0.5, 0.5, 0.3309], ["Pt", "4i", 0, 0.5, 0.1613]], "relaxed_in": "r²SCAN", "starting_structure": "a calculated one from the Alexandria database"}, "ground_state": {"method": "r²SCAN", "program": "dft", "energy_above_hull_meV_per_atom": 0, "magnetic_order": "none"}, "notes_on_the_results": {"notes": ["The plasma frequency is 3.02 eV in the ab plane and 2.60 along c, with a root mean square of 2.89. On their own k-mesh, these sums have 0.31 states per eV and atom at the Fermi level.", "The resistivity times λ is 25.0 × 10⁻¹⁶ Ω m² in the ab plane and 29.9 along c, with a harmonic mean of 26.4."]}, "run_times": {"this_property": ["r²SCAN single point with band energies (12 atoms, 256 k-points, bands at 50 k-points): 17 s on 4 vCPUs (AMD EPYC).", "r²SCAN single point with band energies, 6 runs (12 atoms, 256 k-points): from 13 s (bands at 126 k-points) to 24 s (bands at 320 k-points) on 16 vCPUs (AMD EPYC), summing to 2.0 min.", "BoltzTraP2, band interpolation and Boltzmann transport, 4 runs (12 atoms, 9 bands): from 4 s (270 irreducible k-points) to 9 s (702 irreducible k-points) on 4 vCPUs (AMD EPYC), summing to 23 s.", "Together these used 35 vCPU-minutes."]}}